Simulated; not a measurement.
{"molecule": "Zr(SiH3)Cl3", "what": "How trichloro(silyl)zirconium ionises, takes up an electron and breaks into ions, in the gas", "formula": "H3Cl3SiZr", "ligands": {"SiH3": "silyl"}, "about": "Each species is calculated as one molecule in vacuum, in its lowest form found. Molecules are chosen to fill series, and some have never been made.", "series": ["The ions of M(SiH3)Cl3, in the gas", "The ions of ZrCl3X, in the gas", "The ions of Zr(SiH3)X3, in the gas", "The ions of Zr(SiH3)₄₋ₙClₙ, in the gas", "Ions by the loss of SiH3 from M(SiH3)Cl3, in the gas", "Ions by the loss of X from ZrCl3X, in the gas", "Ions by the loss of SiH3 from Zr(SiH3)X3, in the gas", "Ions by the loss of Cl from M(SiH3)Cl3, in the gas", "Ions by the loss of Cl from ZrCl3X, in the gas", "Ions by the loss of X from Zr(SiH3)X3, in the gas"], "method": {"program": "PySCF 2.15.1, with density fitting. Our own code converges most of its orbitals, by direct minimisation, moves the atoms, and does some of its sums in a faster order.", "structures": "Relaxed in ωB97X-D3(BJ) and def2-TZVP (def2-SVP on C and H past 12 atoms), with core potentials beyond Kr, and with diffuse s and p functions for an anion. Differences of its forces gave the harmonic vibrations. Hirshfeld's charges and spins rest on spherical, spin-restricted Hartree–Fock atoms in their ground configurations, with fractional fillings.", "search": "A neutral's shapes, conformers and spins were searched with the learned potential OrbMol-v2, and then with DFT. Each ion was relaxed in its likely spins, first in def2-SVP, from the neutral's structure, from forms that the potential proposed and, with up to 8 atoms, from stretched and bent ones. It's the lowest form that any start reached, even if its bonds changed. Other isomers weren't searched for, and may lie lower.", "energies": "Differences of single points on those structures, with all electrons and scalar relativity (X2C), in x2c-TZVPPall with diffuse s, p and d functions (on H, x2c-TZVPall with a diffuse s). Each electronic state is the lowest found in ωB97X-D3(BJ), and the other methods start from it. Open shells are unrestricted, and so is a singlet where that was found to lower it. The main method is ωB97M-V, whose VV10 term is added after convergence, and B2GP-PLYP is a double hybrid. Each species has the spin that is lowest in ωB97M-V, unless all three other functionals put another lower. PBE0, and r²SCAN more so, tend to spread a hole or an extra electron too widely, which makes such ions too stable. An anion counts only if it holds its electron, in ωB97M-V and at its own structure, since the energy of one that doesn't depends on the basis.", "CCSD(T)": "On BHandHLYP's determinant of the same state, in x2c-QZVPPall with diffuse s to f functions (on H, x2c-TZVPPall with diffuse s and p). The empty orbitals are cut to the natural ones with fillings over about 10⁻⁴, and MP2 adds the rest. The valence is correlated, with the outer core of groups 1 to 12 and the filled d shell of groups 13 and 14. It isn't extrapolated to a complete basis.", "shared_terms": "Every method's value includes the same spin–orbit shift, from two-component X2C with Boettger's screening, in a split-valence basis, with 30% exact and 70% non-collinear Slater exchange, whose spin part is scaled where a transition metal's spin would otherwise change. In tests that scaling itself lowered a state by up to 0.14 eV (2% of an ionisation energy), and which states had it isn't recorded. The shift can also miss much of a degenerate level's lowering, which matters most in small radicals of heavy metals. Adiabatic values and thresholds are for 0 K, with the same unscaled zero-point energies. Vertical ones have none. An affinity is positive where the anion lies below the neutral.", "neutrals_whose_search_was_refined_in_PBE0-D3(BJ)_in_dft": ["Zr(SiH3)Cl3", "ZrCl3", "SiH3", "Zr(SiH3)Cl2"]}, "checks_against_measurements": ["On 24 measured vertical ionisation energies of transition metals' compounds (d⁰ and d¹⁰ halides and oxides, metallocenes and two carbonyls), ωB97M-V is off by a mean of 0.22 eV (2.3%), which passes the limit of 5% that was set beforehand, as do its trends. It had no case like this one, so this counts as unchecked.", "On 23 measured adiabatic ionisation energies of transition metals' compounds (small oxides, carbonyls, Cp compounds and three monofluorides), ωB97M-V is off by a mean of 0.22 eV (2.9%), which passes the limit of 5% that was set beforehand, as do its trends. It had no case like this one, so this counts as unchecked.", "On 36 measured adiabatic electron affinities of transition metals' compounds (mostly oxides and carbonyls, with only two halides), ωB97M-V is off by a mean of 0.20 eV (9.8%), which passes the limit of 12% that was set beforehand, as do its trends. It had no case like this one, so this counts as unchecked.", "On 14 measured vertical detachment energies (two thirds of them of metal halides' closed-shell anions), ωB97M-V is off by a mean of 0.13 eV (2.7%), but that is too few to judge. It gave no value for 1 more. Its mean signed error is -2.0%, and its largest is 0.22 eV. Its differences between related molecules are 17% off, and 5 of the 5 that are clearly not zero have the right sign. The other methods' mean errors are PBE0-D3(BJ) 11.1% on 14, r²SCAN-D4 15.0% on 14, B2GP-PLYP-D3(BJ) 5.4% on 14, CCSD(T) 1.2% on 14.", "On 16 measured thresholds of dissociative ionisation (of halomethanes, three hydrides and three carbonyls), ωB97M-V is off by a mean of 0.25 eV (2.1%), which passes the limit of 3% that was set beforehand, as do its trends. It had no case like this one, so this counts as unchecked.", "Vertical affinities and the other thresholds have no check of their own."], "check_of_the_search": "120 of these molecules, of up to 25 atoms, were drawn at random and calculated again from other starts, with twice the search. Of 63 main-group ones, 59 kept their ionisation energies and adiabatic affinity within 0.05 eV (about 0.5% of an ionisation energy), and in 1 a value changed by over 0.2 eV or only one search found the ion. Of 57 with a transition metal, 54 kept their ionisation energies and adiabatic affinity within 0.05 eV (about 0.5% of an ionisation energy), and in none a value changed by over 0.2 eV or only one search found the ion.", "check_in_a_second_code": "Psi4 1.11 repeated ωB97M-V's single points for 56 small molecules drawn at random, from its own first guess and with no search for the electronic state. Of 99 adiabatic ionisation energies and affinities, 88 agree within 0.02 eV (about 0.2% of an ionisation energy, or 1% of an affinity), and 9 differ by over 0.1 eV. In 8 of those Psi4's total energies are the higher, as they would be if it stopped in a higher state. The median difference is 0.3 meV. ", "doubts": ["Some of these results are doubtful; see the notes after them."], "ionisation": {"vertical_ionisation_energy": {"eV": {"ωB97M-V": 9.66, "PBE0-D3(BJ)": 9.46, "r²SCAN-D4": 9.34, "B2GP-PLYP-D3(BJ)": 9.51, "CCSD(T)": 9.61}, "agreement": "They agree on its sign, and span 0.32 eV (3% of ωB97M-V's).", "of_which_eV": {"spin–orbit": 0.0}}, "adiabatic_ionisation_energy": {"eV": {"ωB97M-V": 8.95, "PBE0-D3(BJ)": 8.79, "r²SCAN-D4": 8.73, "B2GP-PLYP-D3(BJ)": 8.87, "CCSD(T)": 8.97}, "agreement": "They agree on its sign, and span 0.24 eV (3% of ωB97M-V's).", "of_which_eV": {"zero-point": 0.0, "spin–orbit": 0.0}}, "the_ion's_relaxation_from_the_neutral's_structure_in_ωB97M-V_eV": -0.7, "the_orbital_that_is_emptied_in_ωB97M-V": {"percent_on": {"Si 3p": 50, "Zr 4d": 26, "H 1s": 10, "Zr 5s": 6, "beyond the free atoms' filled and partly filled shells": 6}, "rms_radius_Å": 1.7, "without_that_electron_it_is_a": "doublet"}}, "attachment": {"vertical_electron_affinity": {"eV": {"ωB97M-V": 1.42, "PBE0-D3(BJ)": 1.39, "r²SCAN-D4": 1.3, "B2GP-PLYP-D3(BJ)": 1.26, "CCSD(T)": 1.32}, "agreement": "They agree on its sign, and span 0.16 eV (11% of ωB97M-V's).", "of_which_eV": {"spin–orbit": 0.01}}, "adiabatic_electron_affinity": {"eV": {"ωB97M-V": 1.89, "PBE0-D3(BJ)": 1.8, "r²SCAN-D4": 1.76, "B2GP-PLYP-D3(BJ)": 1.7, "CCSD(T)": 1.77}, "agreement": "They agree on its sign, and span 0.19 eV (10% of ωB97M-V's).", "of_which_eV": {"zero-point": 0.04, "spin–orbit": 0.0}}, "anion's_vertical_detachment_energy": {"eV": {"ωB97M-V": 2.27, "PBE0-D3(BJ)": 2.19, "r²SCAN-D4": 2.09, "B2GP-PLYP-D3(BJ)": 2.09, "CCSD(T)": 2.15}, "agreement": "They agree on its sign, and span 0.18 eV (8% of ωB97M-V's).", "of_which_eV": {"spin–orbit": 0.0}}, "the_ion's_relaxation_from_the_neutral's_structure_in_ωB97M-V_eV": -0.44, "the_extra_electron's_orbital_in_the_relaxed_anion_in_ωB97M-V": {"percent_on": {"Zr 4d": 76, "Cl 3p": 11, "beyond the free atoms' filled and partly filled shells": 8}, "rms_radius_Å": 1.7, "without_that_electron_it_is_a": "singlet"}}, "breaking": {"a_threshold_is": "The least energy that an electron has to bring, for two parts at rest in their lowest forms. An ion can appear later than that, since no barrier or rate of breaking is calculated, and attachment happens only at the molecule's resonances, which aren't calculated either. A negative threshold means that the step gives out energy. To break a bond into neutrals or an ion pair, an electron usually has to excite the molecule first, which can take several eV more than the energy given. Only the breaks that are listed were calculated, and another, such as one within a ligand or the loss of H2 or HX, may need less.", "breaks": [{"parts": [{"species": "ZrCl3", "name": "zirconium trichloride", "spins": {"ZrCl3": "doublet", "ZrCl3⁺": "singlet", "ZrCl3⁻": "singlet"}, "in_ωB97M-V_eV": {"adiabatic ionisation energy": 7.89, "adiabatic electron affinity": 1.42}}, {"species": "SiH3", "name": "silyl radical", "spins": {"SiH3": "doublet", "SiH3⁺": "singlet", "SiH3⁻": "singlet"}, "in_ωB97M-V_eV": {"adiabatic ionisation energy": 7.97, "adiabatic electron affinity": 1.45}}], "thresholds": [{"bond dissociation energy at 0 K": "Zr(SiH3)Cl3 → ZrCl3 + SiH3", "eV": {"ωB97M-V": 2.34, "PBE0-D3(BJ)": 2.32, "r²SCAN-D4": 2.23, "B2GP-PLYP-D3(BJ)": 2.42, "CCSD(T)": 2.36}, "agreement": "They agree on its sign, and span 0.19 eV (8% of ωB97M-V's).", "of_which_eV": {"zero-point": -0.08, "spin–orbit": 0.0}}, {"dissociative ionisation": "e⁻ + Zr(SiH3)Cl3 → ZrCl3⁺ + SiH3 + 2 e⁻", "eV": {"ωB97M-V": 10.22, "PBE0-D3(BJ)": 10.13, "r²SCAN-D4": 10.0, "B2GP-PLYP-D3(BJ)": 10.25, "CCSD(T)": 10.24}, "agreement": "They agree on its sign, and span 0.25 eV (2% of ωB97M-V's).", "of_which_eV": {"zero-point": -0.07, "spin–orbit": 0.0}, "dissociation_energy_of_Zr(SiH3)Cl3⁺_into_these_in_ωB97M-V_eV": 1.27}, {"dissociative ionisation": "e⁻ + Zr(SiH3)Cl3 → ZrCl3 + SiH3⁺ + 2 e⁻", "eV": {"ωB97M-V": 10.31, "PBE0-D3(BJ)": 10.54, "r²SCAN-D4": 10.57, "B2GP-PLYP-D3(BJ)": 10.43, "CCSD(T)": 10.46}, "agreement": "They agree on its sign, and span 0.26 eV (3% of ωB97M-V's).", "of_which_eV": {"zero-point": -0.06, "spin–orbit": 0.0}, "dissociation_energy_of_Zr(SiH3)Cl3⁺_into_these_in_ωB97M-V_eV": 1.36}, {"dissociative attachment": "e⁻ + Zr(SiH3)Cl3 → ZrCl3⁻ + SiH3", "eV": {"ωB97M-V": 0.92, "PBE0-D3(BJ)": 1.03, "r²SCAN-D4": 0.94, "B2GP-PLYP-D3(BJ)": 1.12, "CCSD(T)": 0.91}, "agreement": "They agree on its sign, and span 0.21 eV (23% of ωB97M-V's).", "of_which_eV": {"zero-point": -0.11, "spin–orbit": 0.0}, "dissociation_energy_of_Zr(SiH3)Cl3⁻_into_these_in_ωB97M-V_eV": 2.8}, {"dissociative attachment": "e⁻ + Zr(SiH3)Cl3 → ZrCl3 + SiH3⁻", "eV": {"ωB97M-V": 0.89, "PBE0-D3(BJ)": 1.0, "r²SCAN-D4": 0.96, "B2GP-PLYP-D3(BJ)": 1.17, "CCSD(T)": 0.99}, "agreement": "They agree on its sign, and span 0.28 eV (31% of ωB97M-V's).", "of_which_eV": {"zero-point": -0.14, "spin–orbit": 0.0}, "dissociation_energy_of_Zr(SiH3)Cl3⁻_into_these_in_ωB97M-V_eV": 2.78}, {"ion pair": "e⁻ + Zr(SiH3)Cl3 → ZrCl3⁺ + SiH3⁻ + e⁻", "eV": {"ωB97M-V": 8.78, "PBE0-D3(BJ)": 8.81, "r²SCAN-D4": 8.73, "B2GP-PLYP-D3(BJ)": 9.0, "CCSD(T)": 8.87}, "agreement": "They agree on its sign, and span 0.27 eV (3% of ωB97M-V's).", "of_which_eV": {"zero-point": -0.12, "spin–orbit": 0.0}}]}, {"parts": [{"species": "Zr(SiH3)Cl2", "name": "dichloro(silyl)zirconium", "spins": {"Zr(SiH3)Cl2": "doublet", "Zr(SiH3)Cl2⁺": "singlet", "Zr(SiH3)Cl2⁻": "triplet"}, "in_ωB97M-V_eV": {"adiabatic ionisation energy, to Zr(SiH3)Cl2⁺ (rearranged)": 7.07, "adiabatic electron affinity": 1.8}, "notes": ["Zr(SiH3)Cl2⁺ has 1 new Zr–H contact at a bonding distance (2.05 Å).", "In the search's def2-SVP, the lowest form with the neutral's bonds is a singlet 0.4 eV higher, which may not be a minimum."]}, {"species": "Cl", "name": "chlorine atom", "spins": {"Cl": "doublet", "Cl⁺": "triplet", "Cl⁻": "singlet"}, "in_ωB97M-V_eV": {"adiabatic ionisation energy": 12.99, "adiabatic electron affinity": 3.59}}], "thresholds": [{"bond dissociation energy at 0 K": "Zr(SiH3)Cl3 → Zr(SiH3)Cl2 + Cl", "eV": {"ωB97M-V": 5.1, "PBE0-D3(BJ)": 5.1, "r²SCAN-D4": 5.18, "B2GP-PLYP-D3(BJ)": 5.19, "CCSD(T)": 5.14}, "agreement": "They agree on its sign, and span 0.09 eV (2% of ωB97M-V's).", "of_which_eV": {"zero-point": -0.06, "spin–orbit": -0.04}}, {"dissociative ionisation": "e⁻ + Zr(SiH3)Cl3 → Zr(SiH3)Cl2⁺ (rearranged) + Cl + 2 e⁻", "eV": {"ωB97M-V": 12.17, "PBE0-D3(BJ)": 12.13, "r²SCAN-D4": 12.2, "B2GP-PLYP-D3(BJ)": 12.19, "CCSD(T)": 12.2}, "agreement": "They agree on its sign, and span 0.07 eV (1% of ωB97M-V's).", "of_which_eV": {"zero-point": -0.04, "spin–orbit": -0.04}, "dissociation_energy_of_Zr(SiH3)Cl3⁺_into_these_in_ωB97M-V_eV": 3.22}, {"dissociative ionisation": "e⁻ + Zr(SiH3)Cl3 → Zr(SiH3)Cl2 + Cl⁺ + 2 e⁻", "eV": {"ωB97M-V": 18.09, "PBE0-D3(BJ)": 18.07, "r²SCAN-D4": 18.2, "B2GP-PLYP-D3(BJ)": 18.08, "CCSD(T)": 18.04}, "agreement": "They agree on its sign, and span 0.16 eV (1% of ωB97M-V's).", "of_which_eV": {"zero-point": -0.06, "spin–orbit": -0.01}, "dissociation_energy_of_Zr(SiH3)Cl3⁺_into_these_in_ωB97M-V_eV": 9.14}, {"dissociative attachment": "e⁻ + Zr(SiH3)Cl3 → Zr(SiH3)Cl2⁻ + Cl", "eV": {"ωB97M-V": 3.3, "PBE0-D3(BJ)": 3.29, "r²SCAN-D4": 3.36, "B2GP-PLYP-D3(BJ)": 3.5, "CCSD(T)": 3.37}, "agreement": "They agree on its sign, and span 0.21 eV (6% of ωB97M-V's).", "of_which_eV": {"zero-point": -0.08, "spin–orbit": -0.04}, "dissociation_energy_of_Zr(SiH3)Cl3⁻_into_these_in_ωB97M-V_eV": 5.18}, {"dissociative attachment": "e⁻ + Zr(SiH3)Cl3 → Zr(SiH3)Cl2 + Cl⁻", "eV": {"ωB97M-V": 1.52, "PBE0-D3(BJ)": 1.58, "r²SCAN-D4": 1.61, "B2GP-PLYP-D3(BJ)": 1.68, "CCSD(T)": 1.61}, "agreement": "They agree on its sign, and span 0.16 eV (11% of ωB97M-V's).", "of_which_eV": {"zero-point": -0.06, "spin–orbit": 0.0}, "dissociation_energy_of_Zr(SiH3)Cl3⁻_into_these_in_ωB97M-V_eV": 3.4}, {"ion pair": "e⁻ + Zr(SiH3)Cl3 → Zr(SiH3)Cl2⁺ (rearranged) + Cl⁻ + e⁻", "eV": {"ωB97M-V": 8.58, "PBE0-D3(BJ)": 8.61, "r²SCAN-D4": 8.63, "B2GP-PLYP-D3(BJ)": 8.68, "CCSD(T)": 8.68}, "agreement": "They agree on its sign, and span 0.10 eV (1% of ωB97M-V's).", "of_which_eV": {"zero-point": -0.04, "spin–orbit": 0.0}}]}], "notes": ["In ωB97M-V the lowest dissociative ionisation here is e⁻ + Zr(SiH3)Cl3 → ZrCl3⁺ + SiH3 + 2 e⁻, at 10.22 eV. It's the lowest in the other methods too.", "In ωB97M-V the lowest dissociative attachment here is e⁻ + Zr(SiH3)Cl3 → ZrCl3 + SiH3⁻, at 0.89 eV. Another is lower in r²SCAN-D4, B2GP-PLYP-D3(BJ) and CCSD(T)."]}, "structures": [{"species": "Zr(SiH3)Cl3", "spin": "singlet", "in_ωB97X-D3(BJ)": {"parts": [{"part": "Zr", "count": 1, "Hirshfeld_charge_e": 0.56}, {"part": "SiH3", "count": 1, "distances_Å": {"Zr–Si": 2.686}, "Hirshfeld_charge_e": -0.1}, {"part": "Cl", "count": 3, "distances_Å": {"Zr–Cl": 2.314}, "Hirshfeld_charge_e": -0.16}], "angles_degrees": {"Cl–Zr–Cl": [115, 116], "Cl–Zr–Si": [102, 103]}, "zero_point_energy_eV": 0.761, "harmonic_wavenumbers_cm⁻¹": "70 73 83 92 94 98 320 360 361 393 449 449 861 948 948 2214 2227 2227", "atoms_Å": "Zr 0.000 0.000 0.000; Si 0.365 -1.972 -1.787; H -0.879 -2.220 -2.566; H 0.744 -3.238 -1.103; H 1.449 -1.619 -2.744; Cl -0.550 1.808 -1.337; Cl 2.065 0.119 1.037; Cl -1.721 -0.807 1.319"}}, {"species": "Zr(SiH3)Cl3⁺", "spin": "doublet", "⟨S²⟩_in_ωB97M-V": 0.75, "starts_relaxed": {"by the learned potential": 20, "by DFT": 9}, "in_ωB97X-D3(BJ)": {"parts": [{"part": "Zr", "count": 1, "Hirshfeld_charge_e": 0.78, "Hirshfeld_spin": 0.42}, {"part": "SiH3", "count": 1, "distances_Å": {"Zr–Si": 2.914}, "Hirshfeld_charge_e": 0.4, "Hirshfeld_spin": 0.52}, {"part": "Cl", "count": 3, "distances_Å": {"Zr–Cl": 2.283}, "Hirshfeld_charge_e": -0.06, "Hirshfeld_spin": 0.02}], "angles_degrees": {"Cl–Zr–Cl": [119], "Cl–Zr–Si": [85, 86]}, "zero_point_energy_eV": 0.757, "harmonic_wavenumbers_cm⁻¹": "41 48 50 96 96 171 214 276 281 409 477 477 768 929 930 2282 2336 2337", "atoms_Å": "Zr 0.000 0.000 0.000; Si 1.713 1.753 1.576; H 2.450 0.735 2.343; H 2.426 2.426 0.478; H 0.673 2.518 2.282; Cl -0.775 -0.735 2.017; Cl -0.847 1.922 -0.892; Cl 1.943 -0.859 -0.834"}}, {"species": "Zr(SiH3)Cl3⁻", "spin": "doublet", "⟨S²⟩_in_ωB97M-V": 0.75, "starts_relaxed": {"by the learned potential": 20, "by DFT": 8}, "in_ωB97X-D3(BJ)": {"parts": [{"part": "Zr", "count": 1, "Hirshfeld_charge_e": 0.32, "Hirshfeld_spin": 0.8}, {"part": "SiH3", "count": 1, "distances_Å": {"Zr–Si": 2.703}, "Hirshfeld_charge_e": -0.37, "Hirshfeld_spin": 0.08}, {"part": "Cl", "count": 2, "distances_Å": {"Zr–Cl": 2.411}, "Hirshfeld_charge_e": -0.3, "Hirshfeld_spin": 0.03}, {"part": "Cl", "count": 1, "distances_Å": {"Zr–Cl": 2.429}, "Hirshfeld_charge_e": -0.34, "Hirshfeld_spin": 0.06}], "angles_degrees": {"Cl–Zr–Cl": [108, 128], "Cl–Zr–Si": [99, 100, 115]}, "zero_point_energy_eV": 0.722, "harmonic_wavenumbers_cm⁻¹": "45 57 73 84 87 116 286 316 331 344 374 385 898 959 970 2090 2110 2116", "atoms_Å": "Zr 0.000 0.000 0.000; Si 0.262 -1.884 -1.920; H -0.917 -2.216 -2.801; H 0.668 -3.240 -1.406; H 1.337 -1.576 -2.930; Cl -0.322 1.928 -1.412; Cl 1.989 0.389 1.338; Cl -1.627 -1.081 1.414"}}], "notes_on_the_results": {"doubts": ["The methods disagree on the spin of ZrCl3⁻: the triplet is lower in PBE0-D3(BJ), by up to 0.02 eV. The relaxed ZrCl3⁻ is taken as the singlet in every method.", "In the reference determinant of B2GP-PLYP-D3(BJ), ZrCl3⁻ is a mixture of spins (⟨S²⟩ is 0.62, against 0.00 for a pure singlet), which makes B2GP-PLYP-D3(BJ) less sure."]}, "run_times": ["ωB97X-D3(BJ) relaxations of a neutral species, with its vibrations, and its single points in four functionals and with spin–orbit coupling, and its ions at that structure, its Hartree–Fock orbitals and its dipole in small fields, in PySCF (8 atoms): 493 s on 8 vCPUs (AMD EPYC).", "CCSD(T) in a quadruple-zeta basis, in PySCF, 18 runs (4 to 8 atoms): 79 to 3,388 s each on 16 vCPUs (AMD EPYC, Intel Xeon).", "search over the ions' shapes, conformers and spins, with the learned potential OrbMol-v2, 4 runs (4 to 8 atoms): 14 to 43 s each on 4 vCPUs (AMD EPYC).", "ωB97X-D3(BJ) relaxations of a cation, with its vibrations, and its single points in four functionals and with spin–orbit coupling, in PySCF (8 atoms): 652 s on 8 vCPUs (AMD EPYC).", "ωB97X-D3(BJ) relaxations of an anion, with its vibrations, and its single points in four functionals and with spin–orbit coupling, in PySCF (8 atoms): 1,091 s on 8 vCPUs (AMD EPYC).", "ωB97X-D3(BJ) relaxations of a neutral species, with its vibrations, and its single points in four functionals and with spin–orbit coupling, and its ions at that structure, its Hartree–Fock orbitals and its dipole in small fields, in PySCF, 4 runs (1 to 7 atoms): 20 to 1,093 s each on 4 vCPUs (AMD EPYC, Intel Xeon).", "ωB97X-D3(BJ) relaxations of a cation, with its vibrations, and its single points in four functionals and with spin–orbit coupling, in PySCF, 4 runs (1 to 7 atoms): 14 to 513 s each on 4 vCPUs (AMD EPYC).", "ωB97X-D3(BJ) relaxations of an anion, with its vibrations, and its single points in four functionals and with spin–orbit coupling, in PySCF, 4 runs (1 to 7 atoms): 13 to 1,141 s each on 4 vCPUs (AMD EPYC).", "CCSD(T) in a quadruple-zeta basis, in PySCF, 6 runs (1 to 4 atoms): 6 to 25 s each on 4 vCPUs (AMD EPYC)."]}